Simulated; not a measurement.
{"material": "amorphous Ga₆₂Zn₃₈ oxide", "nominal_atomic_percent": {"Ga": 26.84, "O": 56.71, "Zn": 16.45}, "how_its_cells_were_made": "The learned potential PET-MAD-S 1.6 cooled 6 melts of about 97 atoms (starting temperature 2600 to 3400 K) at 57 to 76 K/ps, with its pressure corrected to DFT's, to 45% of their starting temperature, and then to 300 K in a few ps. VASP, in r²SCAN+rVV10 without spin, then relaxed each glass's atoms and volume at 0 K. Springs kept the hot anions from pairing. So fast a quench leaves more disorder than a real glass has, and the composition may really crystallise or unmix.", "cells": 6, "density": {"method": "The volume that VASP's r²SCAN+rVV10 gave after the learned potential's quench.", "known_error": "It was 4% from the measured density (root mean square) in 45 oxide glasses and dense films.", "g_per_cm3": 5.23}, "thermal_conductivity": {"method": "Calculated by the harmonic theory of Allen and Feldman, in r²SCAN+rVV10 without spin, by our plane-wave PAW DFT code. That relaxed each cell's atoms again at its volume, to 0.003 eV/Å, and found its force constants by perturbation theory, at 500 eV and Γ. They were interpolated to 4×4×4 wavevectors, with the long-ranged forces of the Born charges. A mode's diffusivity sums its couplings to the others by the heat flux, and we gave that sum's delta function a Gaussian's standard deviation of 1 to 1.1 meV, which is four spacings of the lower half of the modes. The modes have Bose–Einstein statistics, and the structure is frozen at every temperature. Anharmonicity, the long free paths of sound waves, any electrons' heat and a film's interfaces are left out.", "known_error": "It usually reads low, and it failed its check on films. For about 55 bulk oxide glasses at room temperature, it gave a median 0.8 of the measured value, and 0.65 to 1.1 for eight in ten. About a quarter of those were measured as diffusivities, which we multiplied by our own heat capacities. For 19 oxide and nitride films the median was 0.8 too, but that range was 0.5 to 1.6, and it predicted the changes between one laboratory's films no better than assuming none. In–Zn and In–Ga–Zn oxides read 0.45 to 0.75, and no oxide of Hf or Zr could be checked. Other temperatures are nearly unchecked, and the cold values can be much lower still, as Si₃N₄'s was at 100 K.", "numerical_tests": "In tests on three to fourteen oxide cells each, other k-points, a higher cutoff or HSE06 moved the value at 300 K by under 2%. Twice the atoms moved Al₂O₃'s by 2%, and SiO₂'s by −1 ± 8%. VASP's force constants, with our own sum, agreed within 3% in two cells.", "at_300_k_w_per_m_k": 0.799, "its_standard_error_over_the_cells": 0.01, "by_cell_at_300_k_w_per_m_k": {"1": 0.797, "2": 0.782, "3": 0.8, "4": 0.811, "5": 0.759, "6": 0.842}, "thermal_diffusivity_at_300_k_mm2_per_s": 0.31, "by_temperature_w_per_m_k": {"100 K": 0.471, "150 K": 0.608, "200 K": 0.697, "250 K": 0.757, "300 K": 0.799, "400 K": 0.85, "500 K": 0.879, "600 K": 0.896}}, "minimum_thermal_conductivity": {"method": "Cahill and Pohl's formula, for comparison, with the speeds of sound from Voigt's averages of VASP's r²SCAN+rVV10 elastic constants. For those a learned potential proposed how the ions follow a strain.", "known_error": "For about 75 oxides and nitrides, the value at 300 K was a median 1.0 times the measured one, and 0.7 to 1.6 for eight in ten. Such cells' Young's moduli average about a fifth under the measured ones, so the speeds are probably a tenth low.", "longitudinal_and_transverse_speeds_km_per_s": [5.04, 2.63], "at_300_k_w_per_m_k": 0.96, "at_high_temperature_w_per_m_k": 1.1}, "thermodynamics": {"method": "Our harmonic sums over the same r²SCAN+rVV10 modes of our DFT code, at constant volume.", "known_error": "They weren't checked against measurements. They leave out anharmonicity, expansion, the glass transition and the configurational entropy.", "heat_capacity_j_per_g_k": {"100 K": 0.22, "150 K": 0.318, "200 K": 0.393, "250 K": 0.45, "300 K": 0.493, "400 K": 0.547, "500 K": 0.578, "600 K": 0.597}, "vibrational_entropy_at_300_k_j_per_k_and_mole_of_atoms": 20.9, "zero_point_energy_mev_per_atom": 66.7}, "vibrations": {"method": "Our sums over the same harmonic r²SCAN+rVV10 modes and Allen–Feldman diffusivities of our DFT code, with the cells pooled. A participation ratio is 1 where all atoms share a mode's energy equally.", "known_error": "They weren't checked against measurements. In four cells of various glasses, VASP's wavenumbers agreed within about 5 cm⁻¹ (root mean square). So small a cell describes the lowest band poorly, and overstates a localised mode's participation ratio.", "columns": ["per cent of the modes", "their mean diffusivity in mm²/s", "per cent of the conductivity at 300 K", "their mean participation ratio at Γ", "per cent of the infrared intensity at Γ, by the Born charges of every cell"], "by_wavenumber_per_cm": {"0 to 50": [1.5, 0.941, 6.1, 0.18, 0.2], "50 to 100": [8.7, 0.474, 17.3, 0.31, 1.2], "100 to 150": [11.7, 0.424, 20.3, 0.36, 2.1], "150 to 200": [10.2, 0.388, 15.8, 0.42, 3.2], "200 to 250": [8.8, 0.335, 11.4, 0.43, 4.7], "250 to 300": [7.9, 0.271, 7.8, 0.41, 5.8], "300 to 350": [7.1, 0.212, 5.3, 0.38, 6.5], "350 to 400": [5.1, 0.154, 2.6, 0.26, 7.2], "400 to 450": [4.0, 0.133, 1.6, 0.17, 8.5], "450 to 500": [4.2, 0.163, 1.9, 0.17, 11.2], "500 to 550": [5.4, 0.169, 2.3, 0.2, 13.9], "550 to 600": [5.7, 0.184, 2.5, 0.2, 11.6], "600 to 650": [5.4, 0.169, 1.9, 0.19, 7.8], "650 to 700": [5.3, 0.16, 1.6, 0.17, 8.5], "700 to 750": [4.4, 0.144, 1.1, 0.14, 3.9], "750 to 800": [3.2, 0.092, 0.4, 0.08, 2.5], "800 to 850": [1.1, 0.026, 0.0, 0.03, 0.8], "850 to 900": [0.3, 0.016, 0.0, 0.02, 0.3]}}, "dielectric_response": {"method": "Perturbation theory in r²SCAN+rVV10 by our DFT code, on a shifted 2×2×2 mesh, with the ions' part from the harmonic modes at Γ. One soft mode can dominate that part in a cell, so these are medians over every cell.", "known_error": "These weren't themselves checked against measurements. In 356 oxide cells both constants were a median 2% above those of a method in VASP, whose static constant erred by about 25% against measured oxides. That one was 1.6 to 1.8 times too high for five of nine films with much La or Zr, and only 0.4 to 0.6 of the four highest measured constants, those of Nb₂O₅, SrTa₂O₆, LaLuO₃ and a bismuth borate.", "electronic_dielectric_constant": 3.65, "static_dielectric_constant": 12.0, "mean_born_charges_e": {"Ga": 2.87, "O": -1.97, "Zn": 2.11}}, "run_times": ["r²SCAN+rVV10 relaxation, perturbation theory with a field and Allen–Feldman sums in our DFT code, 6 runs (97 atoms): 354 to 587 s each on 16 vCPUs (AMD EPYC)."]}